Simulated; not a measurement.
{"formula": "Zr4GaN2", "space_group": "Cmcm", "property": "electric field gradients and quadrupole couplings", "method": {"name": "r²SCAN", "program": "dft", "known_error": "In our tests on 74 crystals, 83 quadrupole couplings of various elements lay typically 10% from the measured ones, and within 25% four times in five, though small ones can be far off."}, "notes": ["The gradients are for atoms at rest. Vzz is the tensor's principal value of largest size. A coupling is the size of eQVzz/h, for the isotope's tabulated quadrupole moment Q (Stone, IAEA, INDC(NDS)-0833, 2021). A site's number counts its element's sites in the structure's order."], "caution": "Some of these results are doubtful; see the notes after them.", "structure": {"cell": {"a": 3.389, "b": 11.165, "c": 11.583}, "sites": [["Zr", "4a", 0, 0, 0], ["Zr", "4c", 0, 0.4218, 0.25], ["Zr", "8f", 0, 0.2618, 0.6054], ["Ga", "4c", 0, 0.11, 0.25], ["N", "8f", 0, 0.3671, 0.062]], "relaxed_in": "r²SCAN", "starting_structure": "a calculated one from the Alexandria database"}, "values": {"sites": {"Zr1": {"Vzz_1e21_V_per_m2": 4.5, "asymmetry": 0.06, "isotope": "91Zr", "quadrupole_coupling_size_MHz": 19.2, "highest_NQR_line_MHz": 5.74}, "Zr2": {"Vzz_1e21_V_per_m2": 8.11, "asymmetry": 0.1, "isotope": "91Zr", "quadrupole_coupling_size_MHz": 34.5, "highest_NQR_line_MHz": 10.3}, "Zr3": {"Vzz_1e21_V_per_m2": -4.47, "asymmetry": 0.43, "isotope": "91Zr", "quadrupole_coupling_size_MHz": 19.0, "highest_NQR_line_MHz": 5.52}, "Ga": {"Vzz_1e21_V_per_m2": 3.16, "asymmetry": 0.19, "Vzz_axis": "along a", "isotope": "69Ga", "quadrupole_coupling_size_MHz": 13.1, "highest_NQR_line_MHz": 6.56}, "N": {"Vzz_1e21_V_per_m2": -1.07, "asymmetry": 0.8, "isotope": "14N", "quadrupole_coupling_size_MHz": 0.53, "highest_NQR_line_MHz": 0.503}}}, "ground_state": {"method": "r²SCAN", "program": "dft", "energy_above_hull_meV_per_atom": 35, "magnetic_order": "none"}, "notes_on_the_results": {"notes": ["By Löwdin's projections, Ga's p orbital along the axis of Vzz holds 0.80 electrons, and the two across it 0.94 each on average. These counts move charge from anions to cations, so they compare only between sites with like neighbours, and to about 0.03 electron. In our tests an imbalance of under 0.2 electron followed the gradient poorly.", "At Zr1, Zr2, Zr3 and N, a coarser mesh of k-points may change the gradient by up to a quarter, or by 0.04 × 10²¹ V/m² where it is small."]}, "run_times": {"this_property": ["r²SCAN single point with electric field gradients, 2 runs (14 atoms): 9 s (450 k-points) and 15 s (882 k-points) on 16 vCPUs (AMD EPYC).", "r²SCAN single point (14 atoms, 450 k-points): 11 s on 16 vCPUs (AMD EPYC).", "Together these used 9.3 vCPU-minutes."]}}